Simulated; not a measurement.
{"fragment": "H", "formula": "H", "covered_by": "H*, 20 in the cell, or 10.9 a nm²", "face": "θ-CuAl₂(001)", "about": "Part of a network of reactions for the thermal atomic layer deposition of CuAl2 on itself. The slab was cut from the crystal at rev-vdW-DF2's lattice (a = 6.044, c = 4.870 Å), and is 7.1 Å thick, with its lowest 55% of atoms held and Al outermost. In rev-vdW-DF2 it had the lowest surface energy of 29 endings of 9 low-index faces that aren't polar, each in its smallest cell, at chemical potentials midway between those of the film's equilibria with its two neighbouring solids. In rev-vdW-DF2's tests of this slab with Cl, CO and an adatom, a finer k-mesh than the energies' moved an energy of adsorption by up to 0.07 eV (5.8%), a wider cell (where the site was the same) by 0.02 eV (1.8%), and more held layers by 0.10 eV (8.0%), where the percentages are of those energies' mean size. The film is taken to be this form of the crystal, though it may grow in another, or be amorphous.", "method": "Plane-wave PAW DFT in our DFT code. rev-vdW-DF2 made the structures and vibrations, from starts that learned potentials proposed, and r²SCAN+rVV10, optB88-vdW and RPBE are single points on those structures. optB88-vdW is close kin to rev-vdW-DF2, so their agreement shows little. RPBE has no dispersion, so it binds large fragments too weakly, to the slab and to each other. A star marks what is adsorbed. Energies are electronic, with no zero-point energy unless they say so. PET-MAD ran with D3 dispersion. The slab is Al80Cu30, with its lowest 60 atoms held, in a cell of 1.83 nm² by 22.5 Å, with a dipole correction. Its k-mesh is 2×2 shifted for structures and 3×3 for energies, which are extrapolated from a Gaussian smearing of 0.2 eV. Each energy had a search for lower electronic states. rev-vdW-DF2's also tested for a magnet, and the other methods have spin only where it found one. In a bond or a structure the slab's atoms are marked (s) and the layer's (l), and z is from the slab's highest atom under the layer alone. Atoms count as bonded within 1.22 times the sum of their covalent radii plus 0.1 Å, and hollows of different stacking aren't told apart. Wavenumbers are with the slab held still, so by the reduced mass the stretch of a bond to one of its atoms is too low, by up to about half where that atom is much the lighter. The layer is held still too, so the stretch of a heavy atom's bond to one of its light atoms can be several times too low. The layer's copies are spectators, and whatever the equation names is added to them. Every structure has that same count, which stay whole on the slab but are arranged anew, and its energy is taken against the layer alone, as its own search arranged it, which needn't be the lowest way. What is added can squeeze the spectators into the rest of a small cell, which can cost more than on a wide face at this coverage. Only a metal atom that is added, bare or in a complex, may bond to spectators, and not if one of its ligands is their like. Any other bond to one counts as another species, and so as another step. Whether such a layer would form, or last at a process's temperature, isn't tested here.", "the_layer_alone_in_rev-vdW-DF2": {"copies_by_their_bonds": {"H to 1 Al": 10, "H to 2 Al": 10}}, "known_errors": ["Against 9 binding energies of H, O and small molecules on Ru, Rh and Ir, derived from measurements, the mean absolute error was 0.33 eV (29% of the mean size) in rev-vdW-DF2, 0.49 (43%) in r²SCAN+rVV10, 0.33 (29%) in optB88-vdW and 0.29 (25%) in RPBE. In rev-vdW-DF2, all of them were too strong. RPBE's error is mostly that of NH₃ and two alkanes, which it binds too weakly or not at all. In rev-vdW-DF2, 7 differences between them of over 0.2 eV (0.61 on average) were 25% off, and 100% had the right sign. So rev-vdW-DF2 missed our pass mark (0.2 eV and 25%, with differences under 50% off and 85% right in sign). Trends between faces are barely tested. No measured case had a halogen, a precursor or a large ligand, or was on Mo or a compound.", "That check is of clean faces. Among spectators only two values were checked, water's binding among O on Ru and CO's barrier to burning among O on Rh (with 0.44 of a layer, against the measured 0.5), and the mean absolute error was 0.18 eV (20% of the mean size) in rev-vdW-DF2, 0.33 (37%) in r²SCAN+rVV10, 0.18 (21%) in optB88-vdW and 0.27 (30%) in RPBE. These are too few for a pass.", "A lower arrangement may exist. A fragment that is no step's reactant has seldom had such a start.", "Of 161 random states and tops on covered faces, a search twice as long from another seed found one lower by over 0.1 eV for 29 (18%), by 1.12 eV at most, and only a higher one for 25. It found one for 1 of the 2 that had none.", "In 14 random cases with no spin in the narrower cells, VASP's r²SCAN+rVV10 gave the saddles' heights over their two ends within 0.008 eV of this program's on average (1.0% of their mean size), and 0.04 eV at worst."], "search": "The learned potential PET-MAD relaxed 122 starts, and then 96 changes to the lowest. Some were set aside, as a spectator rose out of contact with the slab (5 starts). Another learned potential relaxed the lowest again. DFT relaxed 4 of the proposed structures.", "reaction": "0.5 H2(g) → H*", "its_energy_eV": {"covered": {"rev-vdW-DF2": 0.11, "r²SCAN+rVV10": 0.22, "optB88-vdW": 0.04, "RPBE": 0.27, "range": "0.23 eV, 144% of their mean size (0.18 eV without RPBE)", "signs": "agree"}, "clean": {"rev-vdW-DF2": -0.09, "r²SCAN+rVV10": -0.07, "optB88-vdW": -0.14, "RPBE": -0.03}}, "rise_from_the_clean_face_eV": {"rev-vdW-DF2": 0.21, "r²SCAN+rVV10": 0.3, "optB88-vdW": 0.18, "RPBE": 0.3, "range": "0.12 eV, 48% of their mean size (0.12 eV without RPBE)", "signs": "agree"}, "in_rev-vdW-DF2": {"bonded": "H to 1 Al", "bonded_on_the_clean_face": "H to 1 Al", "bonds_to_the_slab_Å": {"H1–Al(s)": [1.6]}, "bader_charge_e": -0.66, "work_function_eV": {"the_layer_alone": 5.17, "with_it": 5.27}, "wavenumbers_cm-1": "411 566 1788", "to_the_nearest_spectators_Å": ["H1–H(l) 2.38", "H1–H(l) 2.53", "H1–H(l) 3.01"], "structure_Å": "H1 0.00 0.00 1.54; Al(s) -0.47 0.12 0.01; H(l) 1.98 -0.80 0.49; H(l) -2.00 0.80 0.20; H(l) -2.74 -1.25 1.46"}, "notes": ["Some of the clean face's values are from a cell of another width."], "run_times": ["a search for a fragment's layers with the learned potential PET-MAD (153 atoms): 3,264 s on 16 vCPUs (AMD EPYC).", "anneals by molecular dynamics, and relaxations with a learned potential, and not DFT (130 atoms): 101 s on one shared H100.", "relaxations with a learned potential, and not DFT, 2 runs (130 to 131 atoms): 1 to 2 s each on one shared H100.", "rev-vdW-DF2 relaxation of a slab in our DFT code, 9 runs (130 to 131 atoms): 52 to 153 s each on 16 vCPUs (AMD EPYC, Intel Xeon).", "rev-vdW-DF2 single point on a slab in our DFT code, with a search for lower electronic states, 4 runs (130 to 131 atoms): 36 to 403 s each on 16 vCPUs (AMD EPYC, Intel Xeon).", "a search for a fragment's poses with the learned potential PET-MAD (111 atoms): 78 s on 16 vCPUs (AMD EPYC).", "a search for a fragment's poses among spectators with the learned potential PET-MAD (131 atoms): 1,236 s on 16 vCPUs (Intel Xeon).", "r²SCAN+rVV10 single point on a slab in our DFT code, with a search for lower electronic states, 2 runs (130 to 131 atoms): 180 to 380 s each on 16 vCPUs (AMD EPYC, Intel Xeon).", "optB88-vdW single point on a slab in our DFT code, with a search for lower electronic states, 2 runs (130 to 131 atoms): 77 to 93 s each on 16 vCPUs (AMD EPYC, Intel Xeon).", "RPBE single point on a slab in our DFT code, with a search for lower electronic states, 2 runs (130 to 131 atoms): 40 to 52 s each on 16 vCPUs (AMD EPYC).", "rev-vdW-DF2 force constants of an adsorbate by finite differences in our DFT code (131 atoms): 102 s on 16 vCPUs (AMD EPYC)."]}